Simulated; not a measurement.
{"formula": "NaHgPO4", "space_group": "Cmcm", "property": "spin–orbit splittings at the band edges", "method": {"name": "r²SCAN with spin–orbit coupling", "program": "dft", "known_error": "In our tests on 11 semiconductors with no atom heavier than tellurium, r²SCAN's split-off energies were typically 5% under the measured ones (in Carrier and Wei, arXiv:cond-mat/0403409), while its gaps are usually too narrow, and its spin splittings have had only one test against measurement (Sakano et al., arXiv:1205.3005)."}, "notes": ["The bands, and so the gap, were made self-consistent with spin–orbit coupling, with no atom moved.", "The crystal has an inversion, which with time reversal keeps every level twofold, so no band's spins are split.", "Coordinates of k are in the reciprocal axes of the conventional cell.", "The remaining notes are on the crystal's structure and ground state.", "The gap in r²SCAN is typically 20 to 30% too narrow, by our tests."], "values": {"r²SCAN_gap_without_the_coupling_eV": 2.2, "r²SCAN_gap_with_the_coupling_eV": 2.15, "valence_top_at": "near k = (0.17, 1, 0.5)", "conduction_bottom_at": "Γ", "valence_spin_splitting_meV": 0, "valence_spin_splitting_coefficient_α_eV_Å": 0, "conduction_spin_splitting_meV": 0, "conduction_spin_splitting_coefficient_α_eV_Å": 0}, "structure": {"cell": {"a": 5.858, "b": 9.394, "c": 6.464}, "sites": [["Na", "4a", 0, 0, 0], ["Hg", "4c", 0, 0.3059, 0.25], ["P", "4c", 0, 0.6391, 0.25], ["O", "8f", 0, 0.254, 0.5645], ["O", "8g", 0.2151, 0.5468, 0.25]], "relaxed_in": "r²SCAN", "starting_structure": "a calculated one from the Materials Project"}, "ground_state": {"method": "r²SCAN", "program": "dft", "energy_above_hull_meV_per_atom": 0, "magnetic_order": "none"}, "notes_on_the_results": {"notes": ["Without the coupling, neither edge is a threefold level that lies clear of the other bands, so no split-off energy is given."]}, "run_times": {"this_property": ["r²SCAN+SOC single point with band energies (14 atoms, 48 k-points, with a search for the band edges over many further k-points): 11 s on 16 vCPUs (AMD EPYC)."]}}